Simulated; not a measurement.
{"formula": "RbAgPS3", "space_group": "C2/m", "property": "refractive index and optical absorption", "method": {"name": "r²SCAN+rVV10 by independent particles, moved to HSE06's gap, without excitons, local fields, phonons or spin–orbit coupling", "program": "dft", "known_error": "In our tests on 54 crystals with direct gaps over 1.2 eV, it missed the refractive index measured below the gap by 3% on average, while Abbe numbers were about a quarter too high, and absorption near the edge was often only half the measured."}, "notes": ["The onsets share the error of HSE06's gap. In our tests on 80 compounds of Cu or Ag, HSE06 missed the measured gap by 0.35 eV on average, and was usually too narrow.", "Coordinates of k are in the reciprocal axes of the conventional cell.", "The remaining notes are on the crystal's structure and ground state.", "r²SCAN+rVV10 puts Cu's and Ag's filled d levels too high, so such a compound's gap is typically 0.6 to 1.1 eV too narrow, and can close."], "structure": {"cell": {"a": 11.937, "b": 6.913, "c": 7.965, "beta": 114.81}, "sites": [["Rb", "4i", 0.1978, 0, 0.7246], ["Ag", "4g", 0, 0.2347, 0], ["P", "4i", 0.4772, 0, 0.3464], ["S", "4i", 0.2953, 0, 0.1974], ["S", "8j", 0.0662, 0.2535, 0.3238]], "relaxed_in": "r²SCAN+rVV10", "starting_structure": "a calculated one from the Open Quantum Materials Database"}, "values": {"refractive_index_at_long_wavelengths": 2.21, "electronic_permittivity": 4.91, "refractive_index_at_589_nm": 2.33, "refractive_index_at_589_nm_by_polarisation": {"at 12° from a": 2.28, "at 37° from c": 2.33, "along b": 2.37}, "birefringence_at_long_wavelengths": 0.053, "birefringence_at_589_nm": 0.092, "abbe_number": 13, "onset_of_direct_absorption_at_1_per_μm_eV": 2.8, "onset_above_band_gap_eV": 0.09, "onset_of_direct_absorption_at_10_per_μm_eV": 3.87, "direct_absorption_at_589_nm_per_μm": 0, "efficiency_of_an_ideal_solar_cell_0.5_μm_thick_by_direct_absorption_percent": 6.5}, "ground_state": {"method": "r²SCAN+rVV10", "program": "dft", "energy_above_hull_meV_per_atom": 0, "magnetic_order": "none"}, "notes_on_the_results": {"notes": ["Every transition is moved up by 0.70 eV, which makes the least direct gap 2.76 eV, as in HSE06. The band gap in HSE06 is 2.71 eV, and without phonons nothing is absorbed between the two.", "The transition across r²SCAN+rVV10's least direct gap, at the zone-boundary point k = (1, 0, −0.5), is allowed: its Kane energy 2|p|²/m is 1.42 eV, as a mean over polarisations.", "Some polarisation reaches 1 per μm at 2.77 eV, and at 3.68 eV all of them do, a spread of 0.92 eV. The first polarisation lies along b and the last nearly perpendicular to the bc plane, 90° apart.", "Up to 10 eV, the mean ε₂, smoothed by 0.1 eV, has peaks of 6.7 at 6.0 eV and 5.4 at 8.7 eV.", "Sunlight (AM1.5G) offers 3.9 mA/cm² above the band gap of 2.71 eV, of which a film 500 nm thick on a mirror, with no reflection at its front, absorbs 2.9. With only the radiative loss of a perfect absorber with that gap, a film's efficiency would be 6.5%."]}, "run_times": {"this_property": ["HSE06 single point with band energies (12 atoms, 30 k-points, bands at 8 k-points): 21 s on 16 vCPUs (AMD EPYC).", "r²SCAN+rVV10 single point with independent-particle optics (12 atoms, 60 k-points, 106 bands, k·p interpolation between the k-points): 2.2 min on 4 vCPUs (Intel Xeon).", "r²SCAN+rVV10 single point with independent-particle optics (12 atoms, 60 k-points, 1 k-point for the optics, 22 empty bands): 71 s on 4 vCPUs (Intel Xeon).", "Together these used 19 vCPU-minutes."]}}